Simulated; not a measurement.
{"material": "H-WTe₂ on HfS₂, parallel", "series": ["One layer on HfS₂, parallel, on a common lattice: the upper layer changes", "H-WTe₂ on one layer, parallel, on a common lattice: the lower layer changes"], "method": "Plane-wave PAW DFT in VASP, with static nuclei and a dipole correction, for a free-standing stack. It's relaxed in r²SCAN+rVV10 at 380 eV and 12×12 k-points, and again in each of rev-vdW-DF2, optB86b-vdW and LDA, on that method's own lattice. The layers are strained to one lattice, at which their tensions cancel, so there is no moiré. HSE06-D3(BJ) gives single points on the r²SCAN+rVV10 structures, at 350 eV and 9×9 k-points. Levels are generalised Kohn–Sham ones, on the mesh and the lines of symmetry, or for HSE06 on its mesh and at the main method's edges and valleys. Spin–orbit coupling is left out unless it's named, and starts with spin were tried in r²SCAN+rVV10. Each layer's type of structure is assumed, and it may never have been made in that form. The whole upper layer is shifted along the cell's long diagonal, and at each shift only its mean place in the plane is held. Each stacking keeps its symmetry, which in the hollows is threefold. Barriers and stresses are read from a Fourier series through those energies and slopes. Real bilayers switch by moving their walls, so the barrier gives no coercive field. Where a gap is closed, or so small that the smearing lets charge cross it, those k-points are too few. So unless a doubt says otherwise, the levels there, and any step and moved electrons, are from single points with 30×30 k-points and a smearing of 0.01 eV. Two hollows whose steps are subtracted share those settings. A stacking's energy is also from those points if both it and the first hollow have one. The structures, modes, binding energies, sliding curves and barriers keep the usual settings. The FFT grids are set by hand, so that compared runs share them, and VASP warns wherever one is under its accurate size.", "definitions": "In the eclipsed stacking the facing anions lie over each other, and the hollow ones are a third and two thirds of the cell's long diagonal from it. A stacking's letters are its planes' sites from the bottom, with capitals for the anions and a space between layers. Two layers are parallel if the sites run the same way from the first plane of each to its second. The binding energy is against the layers alone on the same lattice, per area of one interface, and a spacing is between the facing planes of atoms. The potential's step is the electrostatic potential in the vacuum above less that below, and so is positive where the dipole points up. An electron's vacuum level is that much higher below than above. The polarisation is the dipole per area, which is ε₀ times the step. The moved electrons are those that cross the middle of a gap as the layers are put together.", "known_errors": ["Against measurements, r²SCAN+rVV10's mean absolute error, as a share of their mean, is 16% for the steps of BN's and four dichalcogenides' parallel stacks of 2 to 6 layers (chiefly Wang et al., arXiv:2108.07659, and Cao et al., arXiv:2407.20303; 14 values, mostly too low; 18% in changes between like cases, with 13 of 16 the right way; mark met); 2.8% for a BN bilayer's steps up to 1.7 GPa (arXiv:2609.30491; 5 values, mostly too high; 13% in changes between like cases, with 10 of 10 the right way; mark met); 6% for the splittings at K between the layers of WSe₂ (2 values; 36% in changes between like cases, with 1 of 1 the right way; mark met); 7% for bilayers' shear modes (10 values, mostly too low; 29% in changes between like cases, with 4 of 4 the right way; mark met); 6% for their breathing modes (7 values, mostly too low; 48% in changes between like cases, with 5 of 5 the right way; mark met); 51% for a shear wall's width in WS₂ (Weston et al., arXiv:1911.12664, who don't define it; 1 value, too high; mark missed); 0.3% for hexagonal layers' lattice constants, against their bulk crystals' (11 values, mostly too high; 2.2% in changes between like cases, with 53 of 53 the right way; mark met); 1.6% for the distances between layers' middles, against their bulk crystals' (13 values, mostly too high; 3.4% in changes between like cases, with 67 of 67 the right way; mark met). The marks are our own, and were set beforehand.", "Barriers and binding energies weren't checked against measurements. In an early sample of these bilayers, the bridge's energy differs from the RPA's by 6% (40 cases, and 30% at worst) in r²SCAN+rVV10, and by 77% (40 cases, mostly above, and 124% at worst) in HSE06-D3(BJ). Neither the RPA nor HSE06-D3(BJ) has its own spacings, on which that energy depends steeply.", "The LDA has no long-range dispersion. Its binding energies in an early sample of bilayers differ from r²SCAN+rVV10's by 34% (144 cases, mostly below, and 50% at worst).", "In an early sample, Quantum ESPRESSO differs from VASP by 7% (47 cases, mostly below, and at worst −9.9 against +1.9 mV) in the step, and 11% (56 cases, mostly below, and 18% at worst) in the bridge's energy. Each such percentage is the sum of the differences' sizes over the sum of the values'. A later case can differ by more than the sample's worst.", "A Janus layer's own step differs between the codes through Quantum ESPRESSO's potentials, which were made for PBE. In one MoSSe layer its step is 11% under VASP's with PseudoDojo's and 5% over with SG15's, while harder potentials move VASP's by under 2%.", "Band edges and gaps weren't checked against measurements. These methods' gaps, HSE06's included, are usually under a free layer's quasiparticle gap."], "doubts": ["Some of these results are doubtful; see the notes after them."], "layers_from_the_bottom": [{"layer": "HfS₂", "structure": "octahedral (T)", "r²SCAN+rVV10": {"own_lattice_constant_A": 3.627, "strain_percent": -1.23, "size_of_its_own_step_V": 0.0}}, {"layer": "H-WTe₂", "structure": "trigonal prismatic (H)", "r²SCAN+rVV10": {"own_lattice_constant_A": 3.541, "strain_percent": 1.18, "size_of_its_own_step_V": 0.0}}], "symmetry": "The two hollow stackings aren't related by symmetry, so they can differ in energy, and their dipoles needn't be opposite.", "lattice_constant_A": {"r²SCAN+rVV10": 3.582, "optB86b-vdW": 3.567, "LDA": 3.516}, "binding_energy_in_the_lower_hollow_meV_per_A2": {"r²SCAN+rVV10": 19.33, "LDA": 14.61}, "stackings": {"first hollow": {"sites": "AbC AbA", "spacing_A": {"r²SCAN+rVV10": 3.29, "optB86b-vdW": 3.173, "LDA": 3.003}, "potential's_step_mV": {"optB86b-vdW": 435.4, "LDA": 486.1, "HSE06-D3(BJ)": 92.6}, "upward_force_left_on_the_upper_layer_eV_per_A_per_cell": {"HSE06-D3(BJ)": -0.148}, "shear_mode_of_rigid_layers_per_cm": {"r²SCAN+rVV10": 13.8, "optB86b-vdW": 15.1, "LDA": 17.5}, "breathing_mode_of_rigid_layers_per_cm": {"r²SCAN+rVV10": 26.1, "optB86b-vdW": 27.3, "LDA": 30.0}, "gap_eV": {"r²SCAN+rVV10": -0.025, "optB86b-vdW": -0.05, "LDA": -0.05, "HSE06": 0.127}, "valence_and_conduction_edges_against_the_vacuum_above_eV": {"r²SCAN+rVV10": [-4.925, -4.95], "optB86b-vdW": [-4.897, -4.947], "LDA": [-5.003, -5.052], "HSE06": [-5.039, -4.912]}, "their_places": {"r²SCAN+rVV10": ["K, with 0% and 100% on the layers from the bottom", "M, with 98% and 2% on the layers from the bottom"], "HSE06": ["K, with 0% and 100% on the layers from the bottom", "M, with 99% and 1% on the layers from the bottom"]}}, "second hollow": {"sites": "AbC BcB", "energy_over_the_first_hollow_meV_per_cell": {"r²SCAN+rVV10": 5.93, "optB86b-vdW": 10.51, "LDA": 17.34, "HSE06-D3(BJ)": 14.29}, "spacing_A": {"r²SCAN+rVV10": 3.348, "optB86b-vdW": 3.251, "LDA": 3.119}, "potential's_step_mV": {"optB86b-vdW": 406.0, "LDA": 432.9, "HSE06-D3(BJ)": 33.9}, "upward_force_left_on_the_upper_layer_eV_per_A_per_cell": {"HSE06-D3(BJ)": -0.147}, "shear_mode_of_rigid_layers_per_cm": {"r²SCAN+rVV10": 12.2, "optB86b-vdW": 12.5, "LDA": 13.1}, "breathing_mode_of_rigid_layers_per_cm": {"r²SCAN+rVV10": 26.5, "optB86b-vdW": 27.5, "LDA": 29.1}, "gap_eV": {"r²SCAN+rVV10": -0.039, "optB86b-vdW": -0.061, "LDA": -0.071, "HSE06": 0.081}, "valence_and_conduction_edges_against_the_vacuum_above_eV": {"r²SCAN+rVV10": [-4.936, -4.975], "optB86b-vdW": [-4.912, -4.974], "LDA": [-5.028, -5.098], "HSE06": [-5.049, -4.968]}, "their_places": {"r²SCAN+rVV10": ["K, with 0% and 100% on the layers from the bottom", "M, with 99% and 1% on the layers from the bottom"], "HSE06": ["K, with 0% and 100% on the layers from the bottom", "M, with 99% and 1% on the layers from the bottom"]}}, "bridge": {"sites": "midway between the hollows", "energy_over_the_first_hollow_meV_per_cell": {"r²SCAN+rVV10": 17.01, "LDA": 26.93, "HSE06-D3(BJ)": 33.05}, "spacing_A": {"r²SCAN+rVV10": 3.418, "LDA": 3.178}, "potential's_step_mV": {"LDA": 457.2, "HSE06-D3(BJ)": 76.1}, "upward_force_left_on_the_upper_layer_eV_per_A_per_cell": {"HSE06-D3(BJ)": -0.141}}, "eclipsed": {"sites": "AbC CaC", "energy_over_the_first_hollow_meV_per_cell": {"r²SCAN+rVV10": 74.2, "optB86b-vdW": 80.21, "LDA": 84.2, "HSE06-D3(BJ)": 136.85}, "spacing_A": {"r²SCAN+rVV10": 3.888, "optB86b-vdW": 3.78, "LDA": 3.709}, "potential's_step_mV": {"optB86b-vdW": 417.6, "LDA": 452.6, "HSE06-D3(BJ)": 104.4}, "upward_force_left_on_the_upper_layer_eV_per_A_per_cell": {"HSE06-D3(BJ)": -0.12}}}, "sliding_between_the_hollows": {"change_in_the_step_from_the_first_to_the_second_mV": {"HSE06-D3(BJ)": -58.7}, "half_the_change_in_polarisation_pC_per_m": {"HSE06-D3(BJ)": 0.26}, "methods_agree_on_that_change's_sign": "too small to tell in some", "methods_agree_on_the_lower_hollow": "yes", "barrier_from_the_lower_hollow_meV_per_cell": {"r²SCAN+rVV10": 17.05, "LDA": 27.54}, "barrier_from_the_lower_hollow_meV_per_A2": {"r²SCAN+rVV10": 1.534, "LDA": 2.572}, "barrier_from_the_higher_hollow_meV_per_cell": {"r²SCAN+rVV10": 11.32, "LDA": 10.57}, "largest_shear_stress_out_of_the_lower_hollow_MPa": {"r²SCAN+rVV10": 361.0, "optB86b-vdW": 439.0, "LDA": 590.0}}, "r²SCAN+rVV10_along_the_long_diagonal": {"shift_from_the_eclipsed_stacking_A": [0.0, 1.034, 2.068, 2.585, 3.102, 3.619, 4.137, 5.171], "energy_meV_per_cell": [74.31, 46.01, 0.0, 9.2, 16.98, 12.46, 5.74, 46.48], "spacing_A": [3.888, 3.628, 3.29, 3.352, 3.418, 3.394, 3.348, 3.634]}, "r²SCAN+rVV10_structure_in_the_first_hollow": {"cell_A": [[3.1024, -1.7912, 0.0], [3.1024, 1.7912, 0.0], [0.0, 0.0, 24.0]], "fractional_positions": {"S": "0.0000 0.0000 0.2963; 0.6667 0.6667 0.4179", "Hf": "0.3333 0.3333 0.3570", "Te": "0.0000 0.0000 0.5550; 0.0000 0.0000 0.7037", "W": "0.3333 0.3333 0.6294"}}, "notes_on_the_results": {"doubts": ["In r²SCAN+rVV10, optB86b-vdW, LDA and HSE06 the gap in the first hollow is under 0.15 eV, or closed (bands that overlap can show as a negative gap, or as a small positive one). So small a gap is rough, since the k-mesh and the smearing can move it by a few hundredths of an eV or more.", "In r²SCAN+rVV10, optB86b-vdW, LDA and HSE06 the gap in the second hollow is under 0.15 eV, or closed (bands that overlap can show as a negative gap, or as a small positive one). So small a gap is rough, since the k-mesh and the smearing can move it by a few hundredths of an eV or more.", "No result for rev-vdW-DF2: VASP's electrons didn't converge."]}, "run_times": ["r²SCAN+rVV10 relaxation in VASP, 13 runs (3 to 6 atoms): 51 to 679 s each on 8 vCPUs (AMD EPYC).", "r²SCAN+rVV10 relaxation in VASP, 8 runs (3 to 6 atoms): 103 to 518 s each on 16 vCPUs (AMD EPYC, Intel Xeon).", "r²SCAN+rVV10 single points in VASP (6 atoms): 513 s on 16 vCPUs (Intel Xeon).", "r²SCAN+rVV10 single points in VASP, 5 runs (6 atoms): 219 to 719 s each on 32 vCPUs (AMD EPYC, Intel Xeon).", "r²SCAN+rVV10 single point and bands in VASP, 2 runs (6 atoms): 156 to 222 s each on 16 vCPUs (AMD EPYC, Intel Xeon).", "r²SCAN+rVV10 single point and bands in VASP, 2 runs (6 atoms): 254 to 418 s each on 32 vCPUs (Intel Xeon).", "r²SCAN+rVV10 single points in VASP, 2 runs (6 atoms): 486 to 598 s each on 8 vCPUs (AMD EPYC, Intel Xeon).", "rev-vdW-DF2 relaxation in VASP, 17 runs (3 to 6 atoms): 23 to 1,086 s each on 8 vCPUs (AMD EPYC, Intel Xeon).", "rev-vdW-DF2 single points in VASP (6 atoms): 88 s on 16 vCPUs (AMD EPYC).", "rev-vdW-DF2 single point and bands in VASP, 2 runs (6 atoms): 140 to 142 s each on 8 vCPUs (AMD EPYC, Intel Xeon).", "rev-vdW-DF2 single point and bands with spin–orbit coupling in VASP, 2 runs (6 atoms): 467 to 607 s each on 16 vCPUs (AMD EPYC).", "rev-vdW-DF2 single point and bands in VASP, 2 runs (6 atoms): 59 to 125 s each on 32 vCPUs (AMD EPYC, Intel Xeon).", "rev-vdW-DF2 single point and bands with spin–orbit coupling in VASP, 2 runs (6 atoms): 419 to 899 s each on 32 vCPUs (AMD EPYC, Intel Xeon).", "rev-vdW-DF2 single points in VASP, 2 runs (6 atoms): 465 to 614 s each on 8 vCPUs (AMD EPYC).", "relaxation in VASP, with no result: 577 s on 8 vCPUs (Intel Xeon).", "optB86b-vdW relaxation in VASP, 19 runs (3 to 6 atoms): 35 to 1,929 s each on 8 vCPUs (AMD EPYC, Intel Xeon).", "optB86b-vdW single points in VASP (6 atoms): 142 s on 16 vCPUs (Intel Xeon).", "optB86b-vdW single point and bands in VASP, 2 runs (6 atoms): 213 to 242 s each on 8 vCPUs (AMD EPYC).", "optB86b-vdW single point and bands in VASP, 2 runs (6 atoms): 60 to 138 s each on 32 vCPUs (AMD EPYC, Intel Xeon).", "optB86b-vdW single points in VASP, 2 runs (6 atoms): 328 to 369 s each on 8 vCPUs (AMD EPYC).", "optB86b-vdW single points in VASP (6 atoms): 203 s on 32 vCPUs (AMD EPYC).", "LDA relaxation in VASP, 18 runs (3 to 6 atoms): 15 to 892 s each on 8 vCPUs (AMD EPYC, Intel Xeon).", "LDA single points in VASP (6 atoms): 64 s on 16 vCPUs (AMD EPYC).", "LDA single point and bands in VASP, 2 runs (6 atoms): 89 to 104 s each on 8 vCPUs (AMD EPYC, Intel Xeon).", "LDA single point and bands in VASP, 2 runs (6 atoms): 65 to 95 s each on 32 vCPUs (AMD EPYC, Intel Xeon).", "LDA single points in VASP, 2 runs (6 atoms): 193 to 375 s each on 8 vCPUs (AMD EPYC, Intel Xeon).", "LDA single points in VASP (6 atoms): 2,215 s on 32 vCPUs (Intel Xeon).", "HSE06-D3(BJ) single point in VASP, 4 runs (6 atoms): 1,850 to 7,296 s each on 32 vCPUs (AMD EPYC).", "r²SCAN+rVV10 single points with spin in VASP, 2 runs (6 atoms): 646 to 766 s each on 8 vCPUs (AMD EPYC).", "r²SCAN+rVV10 single points of the layers, together and alone, in VASP, 2 runs (6 atoms): 320 to 534 s each on 16 vCPUs (AMD EPYC, Intel Xeon)."]}